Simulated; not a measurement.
{"defect": "interstitial H", "place": "0.6 Å into the Si from interface 1, the upper (110) face of Si under SiO₂", "stack": "HfO₂/SiO₂ on Si(110)", "series": ["interstitial H in a stack of HfO₂/SiO₂ on Si(110), by its depth at interface 1, the upper (110) face of Si under SiO₂"], "model": "The clean cell has 290 atoms and is 10.9 × 11.5 Å in the plane. It repeats 15 Å of Si, 5 Å of amorphous SiO₂, 10 Å of amorphous HfO₂ and 5 Å of amorphous SiO₂, with no vacuum. The cell is a periodic stack of 15 Å of Si(110), at its own r²SCAN lattice in the plane, and 10 Å of amorphous HfO₂, of about 8.9 g/cm³, with 5 Å of amorphous SiO₂ between them on each side. The channel's two faces have 20 Si–O and 4 Si–H bonds. The film has just enough oxygen to close every shell. The learned potentials NEP89 and PET-MAD melted the film and cooled it over about 160 ps, with restraints that kept the faces' chosen bonds, the layers and a small dipole, and kept it from crystallising. It was chosen from several such quenches for a clean gap and a weak field in the channel, in r²SCAN. r²SCAN made and undid 24 defects in it, to let it settle, and relaxed its atoms and its period. A real interface has many local structures, and this is only one model.", "method": "Plane-wave PAW DFT in our DFT code, with waves that fade out about a cutoff of 510 eV and end at 561, the one k-point (¼, ¼, ¼) and 0.01 eV of Gaussian smearing. The meta-GGA r²SCAN and the screened hybrid HSE06 each relaxed all the atoms, at a fixed lattice. The learned potential PET-MAD, which knows no charge, relaxed 68 starts near this site and proposed 24 forms. Rough neutral single points, and then the relaxed states' orbitals, suggested which charges could be stable with the Fermi level between about -1.6 and 2.7 eV on HSE06's scale below. No charge past ±4 was tried, nor past ±2 in a cell that differs from the clean one only by an O atom or an added H. r²SCAN relaxed the likeliest forms, and some that were built by rule, with the charge +1, 0 or −1. In each charge that it held, it also relaxed any new form among the lowest two that another learned potential found from those forms and 32 or more distortions. That search had two rounds, whose starts and forms are counted together, repeats included. The second had more and other distortions, and handed up to twice as many forms to r²SCAN. HSE06 relaxed the lowest of them and further starts, with the charge +1, 0 or −1. Each charge's lowest state was then solved again, in every functional, with a free spin and a search for lower electronic states. A charge counts only if it stays at the defect. Its periodic images are removed by this study's own solution of Komsa and Pasquarello's model, with a Gaussian charge and a fitted dipole between layers of calculated permittivity, lined up at the far atoms. As a check, HSE06 relaxed each state again in a cell of twice the area, without that search. A layer's band edges are calculated apart, in the same functional on a k-mesh, and lined up by the potential at its inner atoms. They are the bulk material's, and lack a thin layer's confinement, though a monolayer's are those of the lone sheet. A crystal's have r²SCAN's shift from spin–orbit coupling, which nothing else has, and a glass's lie in the tails of its bands. No energy has vibrations or temperature.", "known_errors": "Against 10 measured levels of dangling bonds at Si and SiC under SiO₂, HSE06 was 0.58 eV off on average (28% of the gap). That failed our check, as it did no better between like cases than predicting no change. On Si its +1/0 levels were on average 0.31 eV too low (28%), and its 0/−1 levels 0.13 eV too high (12%). On SiC those of a C adatom over a second-layer C, which may not be the measured centre, were 2.01 eV too high (62%). Against 46 measured levels of main-group defects in bulk crystals, placed in the middle of such stacks' channels, HSE06 gave a value for 43, and was 0.13 eV off on average (7% of the gap). That missed our marks, but beat predicting no change between like cases. Against 24 measured levels of transition metals placed likewise, HSE06 was 0.18 eV off on average (13% of the gap). That passed our check. Against 9 measured levels in insulators, which are less surely assigned, HSE06 gave a value for 7, and was 0.54 eV off on average (8% of the insulator's calculated gap), mostly too low. That missed our marks, but beat predicting no change between like cases. Against 36 measured valence offsets at insulators, HSE06 was 0.73 eV off on average (36% of their size), mostly too low. That missed our marks, but beat predicting no change between like cases. HSE06's isotropic hyperfine couplings were a median of 22% from 9 measured ones. That missed our marks, but beat predicting no change between like cases. This stack's HSE06 barrier for holes from Si into amorphous SiO₂, as a mean over its interfaces, is 0.91 eV (20%) under the median of 4 laboratories' measurements. This stack's HSE06 barrier for holes from amorphous HfO₂ into amorphous SiO₂, as a mean over its interfaces, is 0.26 eV (25%) under the median of 2 laboratories' measurements. This stack's HSE06 barrier for electrons from the valence edge of Si into amorphous SiO₂, as a mean over its interfaces, is 0.33 eV (8%) under the median of 2 laboratories' measurements. A 4×4 k-mesh moved r²SCAN's formation energies of seven defects by up to 0.03 eV (about 1%) in a stack on Si that is 12 Å wide, and a Si vacancy's by 0.18 eV (about 5%) in one of 11 Å. The search for forms had one round unless the method says two, and it can miss a lower one, above all in a glass. After one round, a harder search put some charge over 0.1 eV lower in r²SCAN in 18 of 70 random defects, by 0.55 eV on average (19% of those formation energies) and up to 1.3. After two, a third round did so in 8 of 50 others, by 0.47 eV on average (23% of those formation energies) and up to 1.0. A state with fewer than two unpaired electrons had our DFT code's light search for lower electronic states, and its standard one lowered none of 180 such states. In 139 defects, VASP's r²SCAN levels on the same structures differed by 0.02 eV on average (0.8% of the first layer's HSE06 gap).", "notes": ["In charge −1 it lies 2.0 Å into the Si from interface 1, the upper (110) face of Si under SiO₂.", "At a level outside the gap of Si, one of the two charges would in time give its carrier to those bands. It stays at the defect here, since this thin cell's gap is wider or its own atoms hold it."], "conventions": "Edges, levels and orbitals count from each functional's own valence edge of Si, where that layer comes nearest to the defect. A formation energy has the Fermi level there, and exchanges atoms with H₂ molecules. Atoms keep their numbers in the clean stack. The near atoms' places count from the defect's centre, with z across the layers. Each is at its periodic image nearest that, so a bond may cross the cell's edge. An IAO charge is an atom's charge in our DFT code's intrinsic atomic orbitals. A distortion includes any shift of whole layers against each other, which so small a cell can exaggerate.", "band_edges_eV": {"HSE06": {"Si": {"valence": 0.0, "conduction": 1.13}, "amorphous SiO₂": {"valence": -3.54, "conduction": 3.93}, "amorphous HfO₂": {"valence": -2.85, "conduction": 2.7}}, "HISS": {"Si": {"valence": 0.0, "conduction": 1.41}, "amorphous SiO₂": {"valence": -4.04, "conduction": 4.5}, "amorphous HfO₂": {"valence": -3.24, "conduction": 3.12}}, "TASK": {"Si": {"valence": 0.0, "conduction": 1.0}, "amorphous SiO₂": {"valence": -3.36, "conduction": 5.13}, "amorphous HfO₂": {"valence": -2.6, "conduction": 2.72}}, "r²SCAN": {"Si": {"valence": 0.0, "conduction": 0.76}, "amorphous SiO₂": {"valence": -2.96, "conduction": 3.4}, "amorphous HfO₂": {"valence": -2.37, "conduction": 2.07}}, "G₀W₀ from HSE06, in the bulk crystal, on HSE06's scale, with no like correction to the defect's levels": {"known_error": "G₀W₀'s edges aren't shown to be better than the hybrids'. It has no vertex terms or vibrations, its gap of Si is 1.41 eV, or 26% over the 1.12 measured at room temperature, and a start from r²SCAN made seven crystals' gaps 6 to 15% narrower.", "Si": {"valence": -0.55, "conduction": 0.86}}}, "lowest held charges as the Fermi level rises through the gap of Si": {"HSE06": ["+1", "−1"], "HISS": ["+1", "−1"], "TASK": ["+1", "−1"], "r²SCAN": ["+1", "−1"]}, "charge_transition_levels": [{"charges": "+1/0", "eV": {"HSE06": 1.29, "HISS": 1.59, "TASK": 1.05, "r²SCAN": 0.95}, "against Si": {"over the conduction edge": ["HSE06", "HISS", "TASK", "r²SCAN"]}, "in_HSE06": {"both_charges_can_be_the_lowest": false, "mass_weighted_distortion_angstrom_root_u": 9.0, "note": "The two charges differ in their bonds, so the distortion and any relaxation energy include that rebonding, which may have a barrier.", "from the edges of Si, eV": {"over_valence": 1.29, "under_conduction": -0.17}, "from the edges of amorphous SiO₂, eV": {"over_valence": 4.83, "under_conduction": 2.64}, "from the edges of amorphous HfO₂, eV": {"over_valence": 4.15, "under_conduction": 1.41}, "at the fixed atoms of charge 0": {"vertical_level_eV": 0.76, "relaxation_energy_eV": 0.53}, "eV in a cell of twice the area": 1.22}}, {"charges": "+1/−1", "eV": {"HSE06": 0.93, "HISS": 1.21, "TASK": 0.79, "r²SCAN": 0.68}, "against Si": {"in the gap": ["HSE06", "HISS", "TASK", "r²SCAN"]}, "in_HSE06": {"both_charges_can_be_the_lowest": true, "mass_weighted_distortion_angstrom_root_u": 10.5, "note": "The two charges differ in their bonds, so the distortion and any relaxation energy include that rebonding, which may have a barrier.", "from the edges of Si, eV": {"over_valence": 0.93, "under_conduction": 0.2}, "from the edges of amorphous SiO₂, eV": {"over_valence": 4.47, "under_conduction": 3.01}, "from the edges of amorphous HfO₂, eV": {"over_valence": 3.78, "under_conduction": 1.77}, "eV in a cell of twice the area": 0.92}}, {"charges": "0/−1", "eV": {"HSE06": 0.56, "HISS": 0.83, "TASK": 0.53, "r²SCAN": 0.4}, "against Si": {"in the gap": ["HSE06", "HISS", "TASK", "r²SCAN"]}, "in_HSE06": {"both_charges_can_be_the_lowest": false, "note": "The two charges differ in their bonds, so the distortion and any relaxation energy include that rebonding, which may have a barrier.", "from the edges of Si, eV": {"over_valence": 0.56, "under_conduction": 0.56}, "from the edges of amorphous SiO₂, eV": {"over_valence": 4.1, "under_conduction": 3.37}, "from the edges of amorphous HfO₂, eV": {"over_valence": 3.42, "under_conduction": 2.14}, "eV in a cell of twice the area": 0.62}}], "U = E(q+1) + E(q−1) − 2E(q), in eV, by q": {"0": {"HSE06": -0.73, "HISS": -0.76, "TASK": -0.51, "r²SCAN": -0.54}}, "charge_states": [{"charge": "+1", "formation_energy_eV": {"HSE06": 0.24, "HISS": 0.05, "r²SCAN": 0.48}, "in_HSE06": {"net_spin_moment_mu_B": 0, "atoms": [{"atom": "H291", "bonds_angstrom": {"Si84": 1.536}, "iao_charge": -0.14}, {"atom": "Si84", "bonds_angstrom": {"H291": 1.536, "Si70": 2.336, "Si80": 2.343, "Si79": 2.364}, "bond_angles_degrees": [106.7, 106.9, 107.5, 108.4, 112.2, 114.8], "iao_charge": 0.15, "iao_charge_in_the_clean_stack": -0.06}, {"atom": "Si95", "bonds_angstrom": {"O107": 1.617, "O209": 1.925, "Si90": 2.328, "Si88": 2.381}, "bond_angles_degrees": [86.6, 91.3, 96.7, 103.4, 127.7, 128.7], "iao_charge": 0.82, "iao_charge_in_the_clean_stack": 0.49}], "new_bonds_angstrom": {"Si84–H291": 1.54, "Si95–O209": 1.93}, "broken_bonds_angstrom": {"Si84–Si95": 3.58}, "largest_move_of_a_host_atom_angstrom": {"within 5 Å": 0.96, "beyond": 0.8}, "included_correction_for_periodic_images_eV": -0.01, "near_atoms_angstrom": {"Si95": [0.0, -1.05, 0.69], "Si88": [0.64, 1.11, -0.11], "H291": [-1.32, -1.01, -0.87], "O107": [-1.16, -1.43, 1.75], "O100": [1.87, 1.47, 0.99], "O209": [1.43, -0.87, 1.97], "Si93": [-1.0, 2.73, 0.21], "Si73": [1.92, 0.93, -2.05], "Si175": [2.09, 0.66, 2.34], "Si84": [-2.19, -0.95, -2.14], "Si90": [0.8, -3.12, -0.01], "O105": [-1.89, 2.29, 1.55], "Si264": [-2.76, -1.55, 2.07], "Si82": [-2.05, 2.83, -1.94], "O189": [1.31, 1.21, 3.58], "Si125": [1.89, -2.38, 2.63], "O102": [1.78, -3.36, 1.36], "Si70": [-0.73, -0.97, -3.96], "Si79": [-3.5, 1.01, -2.06], "Si80": [-3.41, -2.95, -2.2]}}, "change of HSE06's formation energy in a cell of twice the area, eV": 0.03, "higher_forms_without_the_electronic_search": {"HSE06": [{"eV_higher": 0.11, "net_spin_moment_mu_B": 0, "new_bonds_angstrom": {"Si88–H291": 1.62, "Si95–H291": 1.61}, "broken_bonds_angstrom": {"Si88–Si95": 3.21}}], "r²SCAN": [{"eV_higher": 0.07, "net_spin_moment_mu_B": 0, "new_bonds_angstrom": {"Si88–H291": 1.63, "Si95–H291": 1.61}, "broken_bonds_angstrom": {"Si88–Si95": 3.21}}, {"eV_higher": 0.29, "net_spin_moment_mu_B": 0, "new_bonds_angstrom": {"Si82–H291": 1.63, "Si93–H291": 1.63}, "broken_bonds_angstrom": {"Si82–Si93": 3.26}}, {"eV_higher": 0.34, "net_spin_moment_mu_B": 0, "new_bonds_angstrom": {"Si88–H291": 1.6, "Si93–H291": 1.59}, "broken_bonds_angstrom": {"Si88–Si93": 3.11}}, {"eV_higher": 0.46, "net_spin_moment_mu_B": 0, "new_bonds_angstrom": {"Si73–H291": 1.64, "Si88–H291": 1.56}, "broken_bonds_angstrom": {"Si73–Si88": 2.92}}, {"eV_higher": 0.51, "net_spin_moment_mu_B": 0, "new_bonds_angstrom": {"Si73–H291": 1.61, "Si78–H291": 1.59}, "broken_bonds_angstrom": {"Si73–Si78": 3.16}}]}}, {"charge": "0", "formation_energy_eV": {"HSE06": 1.53, "HISS": 1.64, "r²SCAN": 1.43}, "in_HSE06": {"net_spin_moment_mu_B": 1, "atoms": [{"atom": "H291", "bonds_angstrom": {"Si95": 1.542}, "iao_charge": -0.16}, {"atom": "Si88", "bonds_angstrom": {"O100": 1.654, "Si93": 2.275, "Si73": 2.289}, "bond_angles_degrees": [102.2, 114.8, 140.4], "iao_charge": 0.56, "iao_charge_in_the_clean_stack": 0.45}, {"atom": "Si95", "bonds_angstrom": {"H291": 1.542, "O107": 1.637, "Si90": 2.311, "Si84": 2.378}, "bond_angles_degrees": [99.6, 101.0, 106.4, 111.6, 117.2, 120.9], "iao_charge": 0.68, "iao_charge_in_the_clean_stack": 0.49}], "new_bonds_angstrom": {"Si95–H291": 1.54}, "broken_bonds_angstrom": {"Si88–Si95": 3.38}, "largest_move_of_a_host_atom_angstrom": {"within 5 Å": 0.77, "beyond": 0.22}, "hirshfeld_spins": {"Si88": 0.22, "Si93": 0.15, "Si77": 0.07, "Si85": 0.06}, "hyperfine_couplings_MHz": [{"atom": "Si93", "isotope": "Si-29", "isotropic": -369.1, "principal_values": [-374.8, -368.5, -364.1]}, {"atom": "Si77", "isotope": "Si-29", "isotropic": -150.7, "principal_values": [-160.3, -148.3, -143.5]}, {"atom": "Si95", "isotope": "Si-29", "isotropic": -79.5, "principal_values": [-94.2, -72.4, -71.9]}, {"atom": "Si88", "isotope": "Si-29", "isotropic": -32.6, "principal_values": [-92.4, -3.0, -2.3]}], "localised_orbitals": [{"eV": 0.84, "spin": "up", "filling": 1.0, "share_on_the_near_atoms": 0.54, "largest_shares": {"Si88": 0.19, "Si93": 0.12, "Si77": 0.07, "Si85": 0.06}}], "included_correction_for_periodic_images_eV": 0.0, "near_atoms_angstrom": {"H291": [0.0, 0.0, 0.0], "Si95": [-0.75, -1.35, -0.06], "Si88": [0.84, 1.63, -0.25], "O209": [1.43, -0.66, 1.96], "O107": [-1.41, -1.57, 1.43], "O100": [2.02, 1.61, 0.91], "Si93": [-1.06, 2.75, 0.33], "Si73": [1.99, 0.95, -2.11], "Si84": [-2.13, -1.02, -1.96], "Si175": [2.08, 0.78, 2.28], "Si90": [0.72, -3.13, -0.1], "O105": [-1.98, 2.15, 1.57], "Si125": [1.7, -2.14, 2.56], "O102": [1.57, -3.17, 1.33], "Si82": [-1.99, 2.8, -1.89], "O189": [1.22, 1.48, 3.42], "Si264": [-2.9, -1.66, 2.06]}}, "change of HSE06's formation energy in a cell of twice the area, eV": -0.05, "higher_forms_without_the_electronic_search": {"HSE06": [{"eV_higher": 0.07, "net_spin_moment_mu_B": 1, "new_bonds_angstrom": {"Si82–H291": 1.64}}], "r²SCAN": [{"eV_higher": 0.09, "net_spin_moment_mu_B": 1, "new_bonds_angstrom": {"Si82–H291": 1.64}}, {"eV_higher": 0.27, "net_spin_moment_mu_B": 1, "new_bonds_angstrom": {"Si82–H291": 1.63}}, {"eV_higher": 0.33, "net_spin_moment_mu_B": 1, "new_bonds_angstrom": {"Si84–H291": 1.65}}, {"eV_higher": 0.49, "net_spin_moment_mu_B": 1, "new_bonds_angstrom": {"Si73–H291": 1.67}}]}}, {"charge": "−1", "formation_energy_eV": {"HSE06": 2.1, "HISS": 2.47, "r²SCAN": 1.84}, "in_HSE06": {"net_spin_moment_mu_B": 0, "atoms": [{"atom": "H291", "bonds_angstrom": {"Si85": 1.748}, "iao_charge": -0.23}], "new_bonds_angstrom": {"Si85–H291": 1.75}, "largest_move_of_a_host_atom_angstrom": {"within 5 Å": 0.17, "beyond": 0.14}, "included_correction_for_periodic_images_eV": -0.02, "near_atoms_angstrom": {"Si88": [0.63, 0.95, -0.18], "Si95": [-0.61, -1.1, -0.06], "O100": [1.99, 1.09, 0.8], "O107": [-1.38, -1.44, 1.37], "O209": [1.21, -0.7, 2.45], "Si93": [-0.97, 2.64, 0.32], "Si84": [-2.07, -0.94, -1.96], "Si73": [1.92, 0.96, -2.11], "Si90": [0.7, -3.03, -0.11], "Si175": [2.01, 0.7, 2.35], "O105": [-1.87, 2.09, 1.61], "O102": [1.6, -3.05, 1.3], "Si264": [-2.84, -1.62, 2.04], "Si125": [1.7, -2.22, 2.67], "O189": [1.24, 1.8, 3.19], "Si82": [-1.91, 2.88, -1.85], "H291": [-0.44, 4.15, -1.39], "Si85": [0.26, 4.68, 0.12]}}, "change of HSE06's formation energy in a cell of twice the area, eV": 0.0, "higher_forms_without_the_electronic_search": {"r²SCAN": [{"eV_higher": 0.18, "net_spin_moment_mu_B": 0, "new_bonds_angstrom": {"Si88–H291": 1.7}}, {"eV_higher": 0.22, "net_spin_moment_mu_B": 0, "new_bonds_angstrom": {"Si77–H291": 1.67}}, {"eV_higher": 0.45, "net_spin_moment_mu_B": 0, "new_bonds_angstrom": {"Si85–Si88": 2.54, "Si95–H291": 1.49}, "broken_bonds_angstrom": {"Si88–Si95": 3.7}}, {"eV_higher": 1.05, "net_spin_moment_mu_B": 0, "new_bonds_angstrom": {"Si88–H291": 1.48}, "broken_bonds_angstrom": {"Si73–Si88": 3.56}}]}}], "agreement_of_the_functionals": {"formation_energies_of_one_sign": "3 of 3"}, "run_times": ["r²SCAN relaxation in our DFT code, 27 runs (290 to 291 atoms): 198 to 1,666 s each on 16 vCPUs (AMD EPYC, Intel Xeon, Intel Xeon 6975P-C).", "search of the defect's forms with the learned potential PET-MAD, 2 runs (291 atoms): 483 to 723 s each on 16 vCPUs (AMD EPYC).", "r²SCAN single point with a search for lower states in our DFT code, 4 runs (290 to 291 atoms): 184 to 532 s each on 32 vCPUs (AMD EPYC, Intel Xeon).", "r²SCAN rough single points on the proposed forms in our DFT code, 6 runs (291 atoms): 180 to 562 s each on 16 vCPUs (AMD EPYC, AMD EPYC 9755, Intel Xeon).", "relaxations with a learned potential, and not DFT, 6 runs (291 atoms): 7 to 12 s each on one shared H100.", "r²SCAN relaxation in our DFT code, 3 runs (290 to 291 atoms): 17 to 18 s each on one H100.", "HSE06 relaxation in our DFT code (290 atoms): 464 s on 32 vCPUs (AMD EPYC).", "HSE06 single point with a search for lower states in our DFT code (290 atoms): 86 s on one H200.", "HSE06 relaxation in our DFT code, 10 runs (291 to 581 atoms): 23 to 176 s each on one H100.", "HSE06 single point with a search for lower states in our DFT code, 4 runs (291 atoms): 70 to 99 s each on one H100.", "HISS single point with a search for lower states in our DFT code, 3 runs (291 atoms): 92 to 119 s each on one H100.", "HISS single point with a search for lower states in our DFT code (290 atoms): 100 s on one H200.", "TASK single point with a search for lower states in our DFT code, 3 runs (291 atoms): 20 s each on one H100.", "TASK single point with a search for lower states in our DFT code (290 atoms): 185 s on 32 vCPUs (AMD EPYC)."]}